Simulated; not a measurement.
{"formula": "BaLa2ZnO5", "space_group": "I4/mcm", "property": "point defect", "of": {"defect": "La on Zn's site"}, "method": {"name": "r²SCAN supercell at one k-point, searched from several starting structures in PBEsol, corrected for its size, and set against HSE06's band edges", "program": "VASP 6.6.1, with our DFT code for the band edges and the permittivity, and pydefect 0.10.1 for the correction", "known_error": "This sort of defect wasn't checked systematically, but donors' levels deeper than 0.1 eV were 0.4 eV from measured ones on average, and anion vacancies' 0.6 eV; formation energies were 0.5 eV off for Schottky and Frenkel pairs, nearly all in halides, and a like calculation of neutral oxygen vacancies was 0.8 eV off."}, "notes": ["Charges from +1 to −1 were calculated, in a supercell of 72 atoms whose images lie 9.8 Å apart. There, at one mean-value k-point, away from Γ, VASP relaxed eleven defect structures with PBEsol, and then, with r²SCAN, the best at each charge that the defect held. A relaxation stops, often at its first step in the second functional, once it is predicted to gain under 4 meV more in the first or 8 meV in the second, and that gain is counted. One that runs out of steps may have up to 50 meV left. The size correction (after Kumagai and Oba) uses a static permittivity of 25 to 34 by axis.", "The remaining notes are on the crystal's structure and ground state.", "The gap in r²SCAN is typically 20 to 30% too narrow, by our tests."], "caution": "Some of these results are doubtful; see the notes after them.", "structure": {"cell": {"a": 6.905, "c": 11.588}, "sites": [["Ba", "4a", 0, 0, 0.25], ["La", "8h", 0.1747, 0.6747, 0], ["Zn", "4b", 0, 0.5, 0.25], ["O", "4c", 0, 0, 0], ["O", "16l", 0.1452, 0.6452, 0.3661]], "relaxed_in": "r²SCAN", "starting_structure": "a measured one from the Crystallography Open Database"}, "values": {"host_band_gap_eV": 4.65, "stable_charges": [1, 0], "further_charges_may_be_stable": true, "transition_levels": [{"charges": "+1/0", "above_valence_band_eV": null, "below_conduction_band_eV": null}], "formation_energy_with_fermi_level_at_valence_band_top_eV": {"+1": 0.13, "0": null}, "formation_energy_with_fermi_level_in_mid_gap_eV": 2.46, "growth_for_these_energies": {"favours_the_defect": "most", "chemical_potentials_from_elements_at_0_K_eV": {"La": -3.91, "Zn": -0.07}, "in_equilibrium_with": ["solid La₂O₃ from the Materials Project", "solid BaZn₁₃ from the Materials Project", "solid BaLa₂O₄ from the Materials Project"]}, "opposite_growth": {"chemical_potentials_from_elements_at_0_K_eV": {"La": -7.64, "Zn": -2.17}, "in_equilibrium_with": ["O₂ gas at 1000 K and 1 bar", "solid BaZnO₂ from the Materials Project", "solid ZnO from the Materials Project"], "adds_to_formation_energy_eV": 1.63}, "unpaired_electrons": {"+1": 0, "0": 1}}, "ground_state": {"method": "r²SCAN", "program": "our DFT code", "energy_above_hull_meV_per_atom": 0, "magnetic_order": "none"}, "notes_on_the_results": {"notes": ["Aligned by the mean electrostatic potential, HSE06's valence-band top lies 0.75 eV below r²SCAN's, and its conduction-band bottom 0.29 eV above r²SCAN's, whose gap is 3.61 eV with the supercell's settings. Unless it is said below, a deep level stays put while those edges move, so its depth changes by that edge's shift.", "At a charge of +1, it has 5 O at 2.19 to 2.66 Å, where Zn had 4 O at 1.95 Å, and lies 0.4 Å off the site. At a charge of −1, it has 4 O at 2.22 to 2.28 Å, where Zn had 4 O at 1.95 Å, and lies 0.4 Å off the site, and one O atom has moved 1.3 Å off its site. At a charge of 0 the defect has the localised electron. 33% of its orbital is on one La, with 27% on another La nearby. The first La's 8 bonds to O, of 2.28 to 2.94 Å, change by between −0.03 and +0.12 Å.", "The following capture's numbers are only for information, and aren't settled, since the energy of one of its two charges isn't. At a charge of 0 the defect can capture a hole from the valence-band top, which frees 4.35 eV. The atoms then move, by 3.1 amu^½ Å in mass-weighted distance, and give 0.71 eV to phonons, so the emission peaks at 3.65 eV. Of that relaxation, 0.31 eV is the correction for the cell's size, mostly for the ions' polarisation beyond it. The motion and its forces are only those within the cell. By the forces that set off that motion, the phonons' mean energy is 49 meV, and so the Huang–Rhys factor is 14. That makes the band 0.44 eV wide at half its height in the cold, and 0.51 eV at 300 K. The two states' parabolas cross 4.7 eV up, which is the classical barrier to capture without light. Any error in HSE06's gap passes into these energies.", "Where La has a partly filled d or f shell, its levels are less sure, since r²SCAN misplaces such a shell. Much of the conduction-band bottom lies on La, whose 4f levels r²SCAN misplaces, so the defect's levels are less sure than usual. At a charge of −1 the extra electrons spread widely from each of the search's usual starting structures that settled in PBEsol, whose conduction band lies too low. So three distorted starting structures were relaxed again at a k-point where that band lies 0.55 eV higher. The lowest structure that kept those electrons localised was relaxed in r²SCAN at the usual k-point, and kept them there too.", "At a charge of 0 the electron settles on La, whose empty 4f levels r²SCAN puts too low, so that charge's energy and levels aren't settled. Whether a charge more negative than 0 is stable isn't known, since that turns on an energy that this method can't give.", "These numbers aren't settled, and are only for information. With the Fermi level at the valence-band top, the formation energy came out at 4.49 eV at a charge of 0 and 9.04 eV at −1. A localised carrier's energy is from an orbital of the distorted cell without it, and moves with its band edge from r²SCAN to HSE06. Counted from the valence-band top, the runs put the level (+1/0) at 4.36 eV and the level (0/−1) at 4.55 eV.", "O₂ is taken as no richer than at 1000 K and 1 bar, and all else is at 0 K. The supercell's shape and volume were held, and the strain around this La reaches its images, so the formation energies may be too high or too low.", "Only the nearest neighbours are listed, so longer bonds may be left out. HSE06 often makes so wide a gap too narrow, by a few tenths of an eV or, in the widest, by over 2 eV, so levels may lie further from one edge or both than is given, and one just inside the true gap may be missed. The edges' error also passes into the formation energies of charged states, and of those with a shallow or localised carrier."]}, "run_times": {"this_property": ["Our DFT code, r²SCAN single point (18 atoms, 32 k-points): 10 s on 4 vCPUs (AMD EPYC).", "Our DFT code, HSE06 single point with band energies (18 atoms, 16 k-points, bands at 1 k-point): 37 s on 16 vCPUs (AMD EPYC).", "Our DFT code, r²SCAN single point with band energies (18 atoms, 75 k-points, bands at 4 k-points): 11 s on 4 vCPUs (AMD EPYC).", "Our DFT code, r²SCAN DFPT Γ-point phonons, permittivity and Born charges with their ground state (18 atoms, 32 k-points, further k-points of its own for the field's response): 23 s on 16 vCPUs (AMD EPYC).", "pydefect, finite-size charge corrections, 19 runs: 2 to 5 s each on 4 vCPUs, summing to 56 s.", "Its runs, timed or not, include those on the perfect crystal, and any on an element, but not those behind its hull of competing phases."]}}